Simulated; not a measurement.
{"formula": "Tl2InUS4", "space_group": "P2/m", "property": "plasma frequency and Fermi velocity", "method": {"name": "r²SCAN+rVV10", "program": "The DFT code and BoltzTraP2 26.3.1", "known_error": "In our tests on 28 metals, its plasma frequencies missed the measured ones by 13% in the median and were mostly too high, most of all in the magnets Fe and FeSn, at 1.7 and 2.6 times the measured."}, "notes": ["BoltzTraP2 interpolated the bands from 285 irreducible k-points. The sums over the Fermi surface are at 300 K, without spin–orbit coupling. The plasma frequency is Drude's, unscreened. All electrons are taken to have one mean free path λ, which isn't calculated. Correlations that make electrons heavier are left out.", "In reality an actinide's 5f bands are much changed by spin–orbit coupling and by correlation, which are left out, so these figures are only a rough guide wherever those bands reach the Fermi level.", "These are the figures of the magnetic order that is given, and can change much with that order.", "The remaining notes are on the crystal's structure and ground state.", "A partly filled 5f shell has several states in r²SCAN, and a calculation can end in one that is up to 0.1 eV per atom above the lowest, with another gap and another ranking of the magnetic orders.", "The ground state's moments on uranium are the spins alone, without the orbital moments that spin–orbit coupling brings. The real moments on uranium, and their order, may be quite different, or they may vanish.", "r²SCAN puts the filled 5f levels of uranium too high and the empty ones too low, which can close a gap, and then makes its magnetic order unreliable.", "r²SCAN+rVV10 can give a metal moments that are too large, or that the real one lacks, and can choose the wrong order."], "caution": "The crystal's structure or ground state is in some doubt; see the notes after the results.", "structure": {"cell": {"a": 7.02, "b": 3.947, "c": 7.78, "beta": 107.17}, "sites": [["Tl", "1a", 0, 0, 0], ["Tl", "1e", 0.5, 0.5, 0], ["In", "1f", 0, 0.5, 0.5], ["U", "1g", 0.5, 0, 0.5], ["S", "2m", 0.22, 0, 0.6936], ["S", "2n", 0.2645, 0.5, 0.2969]], "relaxed_in": "r²SCAN+rVV10", "starting_structure": "a calculated one from the Alexandria database"}, "values": {"plasma_frequency_eV": 1.93, "rms_fermi_velocity_1e5_m_per_s": 3.96, "resistivity_times_mean_free_path_1e-16_ohm_m2": 56.5, "lowest_plasma_frequency_eV": 1.27, "highest_plasma_frequency_eV": 2.38, "resistivity_times_mean_free_path_along_best_axis_1e-16_ohm_m2": 35.5, "resistivity_times_mean_free_path_along_worst_axis_1e-16_ohm_m2": 127, "spin_polarisation_of_current_percent": 22}, "ground_state": {"method": "r²SCAN+rVV10", "program": "dft", "energy_above_hull_meV_per_atom": 63, "magnetic_order": "ferromagnetic"}, "notes_on_the_results": {"notes": ["The plasma frequency is 2.38 eV along b, 1.97 normal to the bc plane and 1.27 along c, with a root mean square of 1.93.", "The resistivity times λ is 35.5 × 10⁻¹⁶ Ω m² along b, 58.6 at 4° from the normal to the bc plane and 127 at 4° from c, with a harmonic mean of 56.5.", "The mean plasma frequency is 1.51 eV for the majority spin and 1.20 eV for the minority spin, which add in squares. In these sums the two spins have 0.16 and 0.08 states per eV and atom, with root-mean-square velocities of 3.76 and 4.34 × 10⁵ m/s. With one relaxation time, the current's spin polarisation is 22%, in favour of the majority spin.", "The remaining notes are on the crystal's structure and ground state.", "The crystal's relaxation moved far from the starting structure.", "Spin–orbit coupling takes the ground state's density of states at the Fermi level from 0.24 to 0.30 per eV per atom."]}, "run_times": {"this_property": ["r²SCAN+rVV10 single point with band energies, 3 runs (8 atoms, 480 k-points, spin-polarised): from 42 s (bands at 285 k-points) to 84 s (bands at 320 k-points) on 16 vCPUs (Intel Xeon), summing to 3.3 min.", "BoltzTraP2, band interpolation and Boltzmann transport, 2 runs (8 atoms, 7 bands): 5 s (109 irreducible k-points) and 5 s (285 irreducible k-points) on 4 vCPUs (Intel Xeon).", "Together these used 53 vCPU-minutes."]}}